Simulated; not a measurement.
{"formula": "Ti5Bi", "space_group": "Cmmm", "property": "altermagnetism and spin splitting", "method": {"name": "r²SCAN", "program": "dft", "known_error": "Its classing of a given order agreed with a second analysis for all 137 antiferromagnets in our tests, so it is as sure as the calculated order and structure."}, "notes": ["The values leave out spin–orbit coupling.", "The remaining notes are on the crystal's structure and ground state.", "r²SCAN can give a metal moments that are too large, or that the real one lacks, and can choose the wrong order."], "structure": {"cell": {"a": 4.15, "b": 13.269, "c": 4.045}, "sites": [["Ti", "2a", 0, 0, 0], ["Ti", "4i", 0, 0.3243, 0], ["Ti", "4j", 0, 0.1764, 0.5], ["Bi", "2c", 0.5, 0, 0.5]], "relaxed_in": "r²SCAN", "starting_structure": "a calculated one from the Alexandria database"}, "values": {"is_altermagnet": false, "largest_spin_moment_within_a_sphere_μB": 1.24}, "ground_state": {"method": "r²SCAN", "program": "dft", "energy_above_hull_meV_per_atom": 19, "magnetic_order": "antiferromagnetic"}, "notes_on_the_results": {"notes": ["In the calculated order, spins are parallel out to 4.05 Å, and opposed in all of the Ti1–Ti1 pairs at 4.15 Å and in all at 5.80 Å. An element's sites are numbered as they come in the structure. The real crystal's pattern can be another.", "It isn't an altermagnet, since a translation takes one spin's atoms to the other's, which makes the two spins' bands the same at every k-point. None of the orders that were searched is one."]}}